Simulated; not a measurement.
{"formula": "PdF4", "space_group": "Fdd2", "property": "electric field gradients and quadrupole couplings", "method": {"name": "r²SCAN", "program": "dft", "known_error": "In our tests on 74 crystals, 83 quadrupole couplings of various elements lay typically 10% from the measured ones, and within 25% four times in five, though small ones can be far off."}, "notes": ["The gradients are for atoms at rest. Vzz is the tensor's principal value of largest size. A site's number counts its element's sites in the structure's order.", "The remaining notes are on the crystal's structure and ground state.", "In our tests on compounds of Rh, Ir, Pd, Pt or Au with oxygen or a halogen, the gap in r²SCAN was typically 30 to 50% narrower than HSE06's, which may itself be too wide."], "structure": {"cell": {"a": 9.159, "b": 9.426, "c": 5.794}, "sites": [["Pd", "8a", 0, 0, 0], ["F", "16b", 0.1132, 0.0894, 0.7807], ["F", "16b", 0.1144, 0.0915, 0.2589]], "relaxed_in": "r²SCAN", "starting_structure": "a measured one from the Crystallography Open Database"}, "values": {"sites": {"Pd": {"Vzz_1e21_V_per_m2": null}, "F1": {"Vzz_1e21_V_per_m2": 33.7, "asymmetry": 0.0, "Vzz_axis": "towards a neighbouring Pd"}, "F2": {"Vzz_1e21_V_per_m2": 20.8, "asymmetry": 0.68, "Vzz_axis": "at 16° to its shortest bond (to Pd)"}}}, "ground_state": {"method": "r²SCAN", "program": "dft", "energy_above_hull_meV_per_atom": 0, "magnetic_order": "none"}, "notes_on_the_results": {"notes": ["In 10²¹ V/m², Vzz comes out as −3.51 (asymmetry 0.34) at Pd. That isn't given as a value, since it's what is left of large parts that cancel, on which our codes have disagreed.", "By Löwdin's projections, F1's p orbital along the axis of Vzz holds 1.48 electrons, and the two across it 1.98 each on average; F2's p orbital along the axis of Vzz holds 1.65 electrons, and the two across it 1.92 each on average. These counts move charge from anions to cations, so they compare only between sites with like neighbours, and to about 0.03 electron. They can explain a change of tens of percent in a gradient, but no smaller one."]}, "run_times": {"this_property": ["r²SCAN single point with electric field gradients (10 atoms, 7×7×7 k-mesh): 16 s on 4 vCPUs (Intel Xeon).", "r²SCAN single point (10 atoms, 7×7×7 k-mesh): 25 s on 4 vCPUs (AMD EPYC).", "Together these used 2.7 vCPU-minutes."]}}